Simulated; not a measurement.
{"formula": "NbFe4Sn", "space_group": "F-43m", "property": "magnetic ground state among collinear orders", "method": {"name": "r²SCAN", "program": "dft", "known_error": "On metals of V to Ni other than oxides and halides in our tests, it told rightly whether a magnet has a net moment or is an antiferromagnet in 82 of 96, made strong magnets' net moments 14% too large on average, and gave moments to 13 of 22 that have no magnetic order. Its competing phases and elements may have used any of our builds. Put on one zero, their energies agreed within 0.13 meV per atom in nine of ten, but about one magnetic run in fifty ended in another state."}, "notes": ["The moments are spins alone, and a site's is that within a sphere whose radius is about 0.4 of its atom's shortest bond.", "The values with spin–orbit coupling rest on a further run, with no atom moved and the spins started along c. All the others leave it out.", "Moments that are too large can reverse the polarisation's sign, as they do in iron.", "r²SCAN puts the magnetic metals Cr, Fe and Co too low in energy beside many of their compounds, so one that has been made can seem unstable, most of all where that element is among its competing phases.", "In our tests r²SCAN made most magnetic metals' net moments too large, a few by over half. A weak moment can be several times too large, and even a large one may not be real."], "caution": "Some of these results are doubtful; see the notes after them.", "structure": {"cell": {"a": 6.971}, "sites": [["Nb", "4a", 0, 0, 0], ["Fe", "16e", 0.6252, 0.6252, 0.6252], ["Sn", "4c", 0.25, 0.25, 0.25]], "relaxed_in": "r²SCAN", "starting_structure": "a calculated one from the Open Quantum Materials Database"}, "values": {"magnetic_order": "ferrimagnetic", "kind_of_order_is_decided_in_this_method": true, "net_moment_μB_per_formula_unit": 8.97, "magnetisation_T": 1.23, "site_moments_μB": {"Nb": -0.99, "Fe": 2.67}, "spin_polarisation_at_fermi_level_percent": -14, "with_spin_orbit": {"sizes_of_spin_moments_μB": {"Nb": 1.0, "Fe": 2.66}, "net_spin_moment_μB_per_formula_unit": 8.91}, "without_it_on_the_same_k_points": {"sizes_of_spin_moments_μB": {"Nb": 1.0, "Fe": 2.66}, "net_spin_moment_μB_per_formula_unit": 8.92}, "list_of_orders": [{"order": "the ground state's order (spins opposed in none of the Fe–Fe pairs at 2.46 Å and all of the Fe–Nb pairs at 2.89 Å)", "energy_meV_per_magnetic_atom": 0}, {"order": "spins opposed in 1/4 of the Fe–Fe pairs at 2.46 Å and 3/4 of the Fe–Nb pairs at 2.89 Å (0.5 μB on Nb)", "energy_meV_per_magnetic_atom": 138}, {"order": "spins opposed in 1/4 of the Fe–Fe pairs at 2.46 Å (no moment on Nb)", "energy_meV_per_magnetic_atom": 141}]}, "ground_state": {"method": "r²SCAN", "program": "dft", "energy_above_hull_meV_per_atom": 17}, "notes_on_the_results": {"notes": ["By their coarse meshes of k-points, the list's energies can be several meV off.", "The polarisation is averaged over about 0.1 eV, and is negative since it favours the minority spin.", "This is the lowest state found from 12 collinear starts. The list's distances and energies, per Fe, are from rougher runs with fewer k-points, on the structure relaxed from parallel spins. Some spins of a parallel start turned over by themselves, so there is no relaxed parallel state to compare with. The list leaves out further states, from +204 up."]}}